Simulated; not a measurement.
{"formula": "CsGdSe2", "space_group": "R-3m", "property": "Bader charges", "method": {"name": "r²SCAN+rVV10, with Bader's analysis of the density", "program": "our DFT code", "known_error": "In our tests on over 100 crystals, our DFT code's and VASP's mean charges of an element differed by 0.01 e in the median, and by about 0.3 e at most, in perchlorates, where our DFT code's match a calculation with all the electrons."}, "notes": ["A Bader charge is not an oxidation state: in a salt it's usually smaller, and in an alloy it also counts how the atoms share the space.", "Our own script averages the atoms' charges, and gives any maximum of the density on a bond between two like atoms of a non-metal or metalloid to those atoms.", "The remaining notes are on the crystal's structure and ground state.", "The gap in r²SCAN+rVV10 is typically 20 to 30% too narrow, by our tests.", "r²SCAN+rVV10 can choose the wrong magnetic order, or give one to a crystal that really has none."], "values": {"mean_charges_e": {"Cs": 0.77, "Gd": 1.88, "Se": -1.32}, "mean_basin_volumes_Å3": {"Cs": 37.1, "Gd": 17.8, "Se": 37.8}}, "structure": {"cell": {"a": 4.256, "c": 24.956}, "sites": [["Cs", "3a", 0, 0, 0], ["Gd", "3b", 0, 0, 0.5], ["Se", "6c", 0, 0, 0.2294]], "relaxed_in": "r²SCAN+rVV10", "starting_structure": "a calculated one from the Alexandria database"}, "ground_state": {"method": "r²SCAN+rVV10", "program": "our DFT code", "energy_above_hull_meV_per_atom": 0, "magnetic_order": "antiferromagnetic"}, "run_times": {"this_property": ["Our DFT code, r²SCAN+rVV10 single point with Bader charges (8 atoms, 196 k-points, spin-polarised): 45 s on 16 vCPUs (Intel Xeon)."]}}